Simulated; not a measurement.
{"formula": "C15H10CsNO4", "space_group": "P2_1", "property": "Bader charges", "method": {"name": "r²SCAN+rVV10, with Bader's analysis of the density", "program": "our DFT code", "known_error": "In our tests on over 100 crystals, our DFT code's and VASP's mean charges of an element differed by 0.01 e in the median, and by about 0.3 e at most, in perchlorates, where our DFT code's match a calculation with all the electrons."}, "notes": ["Sites are numbered by element in the order of the structure's list, and are given only where an element's atoms differ by 0.05 e or more.", "A Bader charge is not an oxidation state: in a salt it's usually smaller, and in an alloy it also counts how the atoms share the space.", "Our own script averages the atoms' charges, and gives any maximum of the density on a bond between two like atoms of a non-metal or metalloid to those atoms.", "The remaining notes are on the crystal's structure and ground state.", "The gap in r²SCAN+rVV10 is typically 20 to 30% too narrow, by our tests."], "caution": "The crystal's structure or ground state is in some doubt; see the notes after the results.", "structure": {"cell": {"a": 8.489, "b": 6.575, "c": 11.203, "beta": 93.14}, "sites": [["Cs", "2a", 0.137, -0.0385, 0.0851], ["C", "2a", -0.0162, 0.6006, 0.388], ["C", "2a", 0.0172, 0.6098, 0.5119], ["C", "2a", 0.1022, 0.5626, 0.3117], ["C", "2a", 0.1692, 0.5778, 0.559], ["C", "2a", 0.203, 0.5812, 0.6887], ["C", "2a", 0.2476, 0.3832, 0.9175], ["C", "2a", 0.2599, 0.5394, 0.3565], ["C", "2a", 0.2928, 0.5434, 0.4823], ["C", "2a", 0.3853, 0.4933, 0.8589], ["C", "2a", 0.4377, 0.6891, 0.9199], ["C", "2a", 0.4285, 0.0099, 0.548], ["C", "2a", 0.4598, 0.0115, 0.6722], ["C", "2a", 0.3867, 0.5214, 0.2809], ["C", "2a", 0.4497, 0.5221, 0.5286], ["C", "2a", 0.4836, 0.512, 0.6581], ["O", "2a", 0.106, 0.6315, 0.7602], ["O", "2a", 0.2056, 0.4522, 0.0157], ["O", "2a", 0.1945, 0.2264, 0.8657], ["O", "2a", 0.3826, 0.9941, 0.2962], ["N", "2a", 0.3539, 0.5206, 0.7297], ["H", "2a", 0.0751, 0.14, 0.4272], ["H", "2a", 0.1348, 0.1252, 0.6498], ["H", "2a", 0.0747, 0.5507, 0.2163], ["H", "2a", 0.3486, 0.8073, 0.9051], ["H", "2a", 0.309, -0.0033, 0.5098], ["H", "2a", 0.3631, 0.0076, 0.7316], ["H", "2a", 0.4557, 0.6605, 0.0154], ["H", "2a", 0.3592, 0.5193, 0.1851], ["H", "2a", 0.4833, 0.3855, 0.8648], ["H", "2a", 0.5479, 0.7434, 0.8859]], "relaxed_in": "r²SCAN+rVV10", "starting_structure": "a measured one from the Crystallography Open Database"}, "values": {"mean_charges_e": {"Cs": 0.91, "C": 0.32, "O": -1.26, "N": -1.25, "H": 0.06}, "charges_of_unlike_sites_e": {"C1": -0.01, "C2": -0.02, "C3": -0.03, "C4": -0.02, "C5": 1.44, "C6": 1.77, "C7": 0.01, "C8": -0.02, "C9": 0.34, "C10": -0.01, "C11": -0.03, "C12": -0.03, "C13": -0.04, "C14": -0.01, "C15": 1.43, "O1": -1.22, "O2": -1.31, "O3": -1.3, "O4": -1.23, "H1": 0.09, "H2": 0.08, "H3": 0.1, "H4": 0.01, "H5": 0.08, "H6": 0.09, "H7": 0.02, "H8": 0.1, "H9": 0.05, "H10": 0.03}, "mean_basin_volumes_Å3": {"Cs": 36.3, "C": 8.9, "O": 17.6, "N": 10.7, "H": 5.9}}, "ground_state": {"method": "r²SCAN+rVV10", "program": "our DFT code", "energy_above_hull_meV_per_atom": 161, "magnetic_order": "none"}, "notes_on_the_results": {"notes": ["The remaining notes are on the crystal's structure and ground state.", "The crystal's relaxation moved far from the starting structure.", "Its volume ends 6% smaller and its cell's a ends 6% shorter than in the measured structure from which it began. The calculation leaves out thermal and zero-point expansion."]}, "run_times": {"this_property": ["Our DFT code, r²SCAN+rVV10 single point with Bader charges (62 atoms, 72 k-points): 45 s on 16 vCPUs (AMD EPYC)."]}}